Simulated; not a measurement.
{"formula": "RbAt", "space_group": "Fm-3m", "property": "band gap", "method": {"name": "HSE06, without phonons or spin–orbit coupling, but for the values that name the coupling", "program": "dft", "known_error": "We have no test against measurement on compounds of At, and in our tests on ten ionic halides to which it gave 4 to 6 eV, HSE06 was 1.1 to 2.6 eV narrower than the measured band gap."}, "notes": ["The change that spin–orbit coupling makes to the gap is from HSE06 made self-consistent with it.", "The remaining notes are on the crystal's structure and ground state.", "Nearly all the compounds of At from which the hull is built are copies of like elements' compounds, so a missing competing phase is likelier than usual.", "Spin–orbit coupling, left out unless a result names it, is strong in At. In our r²SCAN tests it raised four astatides' formation energies by 0.2 eV per At atom, lowered KAtF₄'s by as much, and narrowed the astatides' gaps by up to 0.9 eV."], "values": {"band_gap_eV": 3.95, "gap_type": "direct", "valence_top_at": "Γ", "conduction_bottom_at": "Γ", "least_direct_gap_eV": 3.95, "band_gap_with_spin_orbit_eV": 3.04, "least_direct_gap_with_spin_orbit_eV": 3.04}, "structure": {"cell": {"a": 7.469}, "sites": [["Rb", "4a", 0, 0, 0], ["At", "4b", 0.5, 0.5, 0.5]], "relaxed_in": "r²SCAN+rVV10", "starting_structure": "a guess, made by putting other elements into another crystal's structure, with its cell estimated from like compounds, by learned potentials and a fit to DFT's volumes"}, "ground_state": {"method": "r²SCAN+rVV10", "program": "dft", "energy_above_hull_meV_per_atom": 0, "band_gap_eV": 3.54, "band_gap_with_spin_orbit_eV": 2.7, "magnetic_order": "none"}, "run_times": {"this_property": ["HSE06 single point (2 atoms, 4×4×4 k-mesh): 5 s on 16 vCPUs (Intel Xeon).", "HSE06+SOC single point (2 atoms, 4×4×4 k-mesh): 15 s on 16 vCPUs (Intel Xeon).", "Together these used 5.3 vCPU-minutes."]}}